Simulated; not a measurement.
{"formula": "RbNaMoS4", "space_group": "P2_1/m", "property": "band gap", "method": {"name": "HSE06, without phonons or spin–orbit coupling, but for the values that name the coupling", "program": "dft", "known_error": "In our tests on 150 semiconductors to which it gave 1 to 4 eV, HSE06 missed the measured gap by 0.3 eV on average, and was up to about 1 eV too narrow in ionic ones."}, "notes": ["HSE06's band edges were sought on its k-mesh, at points where the ground state's bands lie at or near their edges, and where its own levels pointed to a narrower gap. So a place that symmetry doesn't fix is usually taken from those bands, and is only rough.", "Coordinates of k are in the reciprocal axes of the conventional cell."], "structure": {"cell": {"a": 6.498, "b": 6.86, "c": 9.016, "beta": 108.7}, "sites": [["Rb", "2e", 0.2168, 0.25, 0.4264], ["Na", "2e", 0.2723, 0.25, 0.9556], ["Mo", "2e", 0.7016, 0.25, 0.8155], ["S", "2e", 0.8983, 0.25, 0.0609], ["S", "2e", 0.9021, 0.25, 0.6597], ["S", "4f", 0.5132, 0.0045, 0.2311]], "relaxed_in": "r²SCAN+rVV10", "starting_structure": "a calculated one from the Alexandria database"}, "values": {"band_gap_eV": 2.13, "gap_type": "indirect", "valence_top_at": "near k = (0.37, 0, −0.3)", "conduction_bottom_at": "Γ", "least_direct_gap_eV": 2.22, "least_direct_gap_at": "Γ", "band_gap_with_spin_orbit_eV": 2.13}, "ground_state": {"method": "r²SCAN+rVV10", "program": "dft", "energy_above_hull_meV_per_atom": 33, "band_gap_eV": 1.57, "magnetic_order": "none"}, "notes_on_the_results": {"notes": ["Spin–orbit coupling doesn't change the gap in r²SCAN on this structure, and so is taken not to change HSE06's."]}, "run_times": {"this_property": ["HSE06 single point with band energies (14 atoms, 24 k-points, bands at 5 k-points): 20 s on 16 vCPUs (Intel Xeon).", "r²SCAN single point, 2 runs (14 atoms): 14 s (24 k-points) and 30 s (96 k-points) on 4 vCPUs (Intel Xeon).", "r²SCAN single point with band energies (14 atoms, 24 k-points, bands at 84 k-points): 13 s on 16 vCPUs (Intel Xeon).", "r²SCAN single point with band energies (14 atoms, 24 k-points, bands at 30 k-points): 24 s on 4 vCPUs (Intel Xeon).", "r²SCAN+SOC single point with band energies (14 atoms, 24 k-points, with a search for the band edges over many further k-points): 14 s on 16 vCPUs (Intel Xeon).", "Together these used 17 vCPU-minutes.", "Of these, the runs added for a study of the band edges with spin–orbit coupling (methods run: r²SCAN, r²SCAN+SOC) used 12 vCPU-minutes.", "A calculation may also rest on runs that weren't added for it."]}}